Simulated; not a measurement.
{"formula": "NaPbAs", "space_group": "P6_3mc", "property": "refractive index and optical absorption", "method": {"name": "r²SCAN+rVV10 by independent particles, moved to HSE06's gap, without excitons, local fields, phonons or spin–orbit coupling", "program": "dft", "known_error": "In our test on PbTe, whose gap spin–orbit coupling nearly closes, this method falsely made it a solar cell of 28% efficiency."}, "notes": ["Coordinates of k are in the reciprocal axes of the conventional cell.", "The remaining notes are on the crystal's structure and ground state.", "Without spin–orbit coupling, the gap in r²SCAN+rVV10 of a compound of Pb, Bi or Po can be far wider than the real one, as it is in PbTe and Bi₂Te₃.", "With spin–orbit coupling a gap in r²SCAN+rVV10 is usually too narrow, so it needn't be nearer the real one than the gap without."], "caution": "Some of these results are doubtful; see the notes after them.", "structure": {"cell": {"a": 4.211, "c": 10.908}, "sites": [["Na", "2b", "1/3", "2/3", 0], ["Pb", "2a", 0, 0, 0.2185], ["As", "2b", "1/3", "2/3", 0.3477]], "relaxed_in": "r²SCAN+rVV10", "starting_structure": "a calculated one, made by putting other elements into a structure from the Materials Project or the Crystallography Open Database and relaxing it with the learned potential PET-OMat"}, "values": {"refractive_index_at_long_wavelengths": 3.59, "electronic_permittivity": 12.9, "refractive_index_at_589_nm": 4.86, "refractive_index_at_589_nm_by_polarisation": {"across c": 5.18, "along c": 4.17}, "birefringence_at_long_wavelengths": 0.274, "birefringence_at_589_nm": 1.004, "abbe_number": null, "onset_of_direct_absorption_at_1_per_μm_eV": 0.89, "onset_above_band_gap_eV": 0.63, "onset_of_direct_absorption_at_10_per_μm_eV": 1.82, "direct_absorption_at_589_nm_per_μm": 26, "efficiency_of_an_ideal_solar_cell_0.5_μm_thick_by_direct_absorption_percent": 2.3}, "ground_state": {"method": "r²SCAN+rVV10", "program": "dft", "energy_above_hull_meV_per_atom": 0, "magnetic_order": "none"}, "notes_on_the_results": {"notes": ["Spin–orbit coupling takes much of HSE06's least direct gap, so this spectrum, which lacks it, may be far from the real one.", "Every transition is moved up by 0.07 eV, which makes the least direct gap 0.89 eV, as in HSE06. The band gap in HSE06 is 0.26 eV, and without phonons nothing is absorbed between the two.", "The transition across r²SCAN+rVV10's least direct gap, at a point near k = (0.05, 0.01, 0), is allowed: its Kane energy 2|p|²/m is 2.62 eV, as a mean over polarisations (1.9 across c and 4.0 along c).", "Up to 8 eV, the mean ε₂, smoothed by 0.1 eV, has peaks of 19 at 2.5 eV and 3.7 at 6.9 eV.", "Light of 589 nm lies above the direct gap, so the index there is the real part of a complex one, which we haven't tested and which can change fast with the wavelength. The mean index doesn't rise from 656 nm to 486, where it is 4.45 and 4.03, so it has no Abbe number.", "Sunlight (AM1.5G) offers 69.0 mA/cm² above the band gap of 0.26 eV, of which a film 500 nm thick on a mirror, with no reflection at its front, absorbs 51.6 by direct transitions. With only the radiative loss of a perfect absorber with that gap, a film's efficiency would be 2.3%. With so indirect a gap a real film also absorbs with a phonon's help, as silicon does, and could be far more efficient.", "Spin–orbit coupling, which is left out, narrows the least direct gap by 0.50 eV, and may move the onsets by as much. A solar cell's efficiency could be far from this one.", "Spin–orbit coupling may invert these bands, which would make this spectrum's edge false.", "The onsets share the error of HSE06's gap. In our tests on 27 semiconductors to which it gave under 1 eV, HSE06 missed the measured gap by 0.2 eV on average."]}, "run_times": {"this_property": ["HSE06 single point with band energies, 3 runs (6 atoms, 147 k-points): from 47 s (bands at 4 k-points) to 99 s (bands at 13 k-points) on 16 vCPUs (Intel Xeon), summing to 3.6 min.", "r²SCAN+rVV10 single point with independent-particle optics (6 atoms, 324 k-points, 69 bands, k·p interpolation between the k-points): 57 s on 4 vCPUs (Intel Xeon).", "r²SCAN+rVV10 single point with independent-particle optics (6 atoms, 324 k-points, 1 k-point for the optics, 10 empty bands): 31 s on 4 vCPUs (Intel Xeon).", "Together these used 63 vCPU-minutes."]}}